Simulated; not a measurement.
{"formula": "Mn3Rh", "space_group": "Pm-3m", "property": "surface energy and work function", "of": {"face": "(1 1 0)", "terminations": ["MnRh, with 2 Mn at 1.37 Å beneath it as cut", "2 Mn, with MnRh at 1.37 Å beneath it as cut"]}, "method": {"name": "r²SCAN on a slab", "program": "dft", "known_error": "In our r²SCAN tests on four faces of Fe and Ni, work functions were 0.25 to 1.0 eV too low, and Fe's mean surface energy matched measurement; other magnets' are untested."}, "notes": ["The slab was started in the crystal's magnetic order, and no other was tried at the face.", "The surface stress is rough: in our test on one face of a metal, it went from 0.8 to 1.9 N/m with the mesh and the thickness.", "The moments are sizes, for each element's outermost atoms, however deep those lie. Each is within a sphere whose radius is about 0.4 of its atom's shortest bond, so a change in that bond at the face changes the value by that alone.", "The cut breaks 29.3 Mn–Mn (2.69 to 2.74 Å) and 29.3 Mn–Rh (2.69 to 2.74 Å) bonds per nm², for the two new faces together.", "The slab's two sides differ, so its energy and stress are their means, and any pair of numbers is in the order of the terminations.", "The slab is bare and stoichiometric. A learned potential (PET-OMat) chose its cut and starting positions, from which r²SCAN relaxed it, with its middle held. A reconstruction may have been missed, and no other thickness was tried.", "The remaining notes are on the crystal's structure and ground state.", "r²SCAN can give a metal moments that are too large, or that the real one lacks, and can choose the wrong order.", "r²SCAN's large moments on Mn made several metals' volumes over 5% too large in our tests."], "caution": "The crystal's structure or ground state is in some doubt; see the notes after the results.", "values": {"mean_surface_energy_J_per_m2": 1.98, "work_function_eV": [4.08, 3.79], "mean_tensile_surface_stress_averaged_over_directions_N_per_m": 1.1, "outer_atoms_move_out_from_slab_middle_A": [{"Mn": -0.02, "Rh": -0.19}, {"Mn": 0.02}], "moment_within_spheres_of_topmost_atoms_μB": [{"Mn": 4.14}, {"Mn": 4.19}], "their_moment_within_spheres_in_the_crystal_μB": [{"Mn": 3.86}, {"Mn": 3.75}]}, "structure": {"cell": {"a": 3.83}, "sites": [["Mn", "3c", 0, 0.5, 0.5], ["Rh", "1a", 0, 0, 0]], "relaxed_in": "r²SCAN", "starting_structure": "a measured one from the Crystallography Open Database", "slab": {"atoms": 16, "thickness_A": 11.0, "surface_cell": {"a": 3.74, "b": 5.48, "gamma": 90.0}}}, "ground_state": {"method": "r²SCAN", "program": "dft", "energy_above_hull_meV_per_atom": 0, "magnetic_order": "ferrimagnetic"}, "notes_on_the_results": {"notes": ["Another cut of this face gives 2.02 J/m².", "The remaining notes are on the crystal's structure and ground state.", "A non-collinear magnetic order, of which none was calculated, is likely to be lower.", "In its magnetic order, a distortion strains the crystal by up to 2.4%, which is averaged out in the structure that is given."]}, "run_times": {"this_property": ["The learned potential PET-OMat, first guess at the structure, which DFT may not use (4 atoms): 11 s on 4 vCPUs (AMD EPYC).", "The learned potential PET-OMat, screening and relaxations of candidate slabs, 3 runs (at most 96 atoms): from 27 s (1 face) to 92 s (8 faces) on 16 vCPUs, summing to 2.6 min.", "r²SCAN relaxation in a fixed cell, 4 runs (spin-polarised, cell with vacuum, 5 steps): from 30 s (12 atoms, 100 k-points) to 61 s (32 atoms, 35 k-points) on 16 vCPUs (AMD EPYC), summing to 2.8 min.", "r²SCAN single point, 5 runs (spin-polarised): from 30 s (12 atoms, 210 k-points, cell with vacuum) to 87 s (32 atoms, 80 k-points, cell with vacuum) on 16 vCPUs (AMD EPYC), summing to 4.0 min.", "r²SCAN single point, 3 runs (4 atoms, spin-polarised): from 41 s (3,570 k-points) to 61 s (3,600 k-points) on 4 vCPUs (AMD EPYC), summing to 2.6 min.", "Together these used 2.7 vCPU-hours.", "These runs were for 4 cuts of its faces together."]}}